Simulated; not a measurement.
{"formula": "Y5Ga3", "space_group": "P6_3/mcm", "property": "magnetic moments under pressure", "method": {"name": "r²SCAN, from cells of slightly less and more volume with the shape and atoms relaxed, at 0 K", "program": "dft", "known_error": "In our tests of r²SCAN on three strongly magnetic metals, the net moment's fall with pressure was within 12% of the measured one in two of them, but three times too small in YFe₂, and in 29 crystals whose d ln m/d ln V was 1 or more, another meta-GGA found no magnetic order in half, and typically differed by a factor of two in the rest."}, "notes": ["The remaining notes are on the crystal's structure and ground state.", "A real form can lie above another if it is made at high pressure or temperature. DFT can also misrank two forms, as r²SCAN puts rutile above anatase, and hcp Co above bcc."], "caution": "Some of these results are doubtful; see the notes after them.", "values": {"log_moment_slope_with_log_volume": null, "hydrostatic_bulk_modulus_GPa": 59.7}, "structure": {"cell": {"a": 8.62, "c": 6.596}, "sites": [["Y", "4d", "1/3", "2/3", 0], ["Y", "6g", 0.2543, 0, 0.25], ["Ga", "6g", 0.6068, 0, 0.25]], "relaxed_in": "r²SCAN", "starting_structure": "a calculated one from the Materials Project"}, "ground_state": {"method": "r²SCAN", "program": "dft", "energy_above_hull_meV_per_atom": 30, "magnetic_order": "ferromagnetic"}, "notes_on_the_results": {"notes": ["With 2% less and more volume (steps of 0.02 in ln V), and the shape and atoms relaxed, in the same magnetic order, the pressure changes by +1.24 and −1.15 GPa, which is a bulk modulus of 59.7 GPa. Each 1% of volume changes a by 0.29% and c by 0.43%.", "The integral of the spin density's size, which is 0.12 μB per atom, changes by +0.28% when squeezed and by −1.41% when stretched. Those make no single slope, as where the spin state changes. The squeezed side alone gives a d ln m/d ln V of −0.14 and the stretched side −0.71, and neither counts as a result.", "Its elastic constants didn't settle whether the structure is mechanically stable, and these results are for it with its symmetry kept.", "The remaining notes are on the crystal's structure and ground state.", "Another structure of this formula, a measured one (COD 1528255) in space group P4/ncc, lies 19 meV per atom below the crystal.", "DFT often gives a metal weak moments that the real one lacks, so this one's may not be real."]}, "run_times": {"this_property": ["r²SCAN relaxation in a fixed cell, 5 runs (16 atoms, 288 k-points, spin-polarised): from 32 s (1 step) to 85 s (4 steps) on 16 vCPUs (AMD EPYC), summing to 4.5 min."]}}